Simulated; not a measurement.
{"formula": "InVO4", "space_group": "Pnc2", "property": "elastic stiffness", "method": {"name": "r²SCAN, from the stresses under strains of about 1% with the atoms relaxed, at 0 K", "program": "dft", "known_error": "In our tests of r²SCAN on semiconductors and insulators without moments, the bulk modulus was typically 6% from the measured one (167 crystals), and the shear modulus 4%, mostly too high (57)."}, "notes": ["The constants are the independent ones, in Voigt's notation, with x along a and y in the plane of a and b.", "The first three moduli are a polycrystal's, as Hill's means of Reuss's and Voigt's bounds, and they give the sound speeds and the Debye temperature. The hydrostatic bulk modulus is a single crystal's, in the limit of zero pressure. The minimum conductivity is Cahill's estimate of what vibrations alone would carry in the same solid fully disordered, at high temperature, and isn't the crystal's.", "An elastically stable crystal can still have unstable vibrations.", "The remaining notes are on the crystal's structure and ground state.", "In our tests on thirteen oxides of pentavalent V, the gap in r²SCAN was from 13% narrower than the measured one to 30% wider, and more often wider."], "structure": {"cell": {"a": 4.983, "b": 4.666, "c": 5.879}, "sites": [["In", "2a", 0, 0, 0], ["V", "2b", 0.5, 0, 0.3796], ["O", "4c", 0.2053, 0.1985, 0.2897], ["O", "4c", 0.35, 0.7393, 0.057]], "relaxed_in": "r²SCAN", "starting_structure": "a calculated one from the Alexandria database"}, "values": {"bulk_modulus_GPa": 145, "shear_modulus_GPa": 53.3, "young_modulus_GPa": 142, "poisson_ratio": 0.34, "elastically_stable": true, "elastic_constants_GPa": {"C11": 290, "C12": 152, "C13": 99.5, "C22": 221, "C23": 101, "C33": 160, "C44": 28.6, "C55": 56.8, "C66": 99.4}, "density_g_per_cm3": 5.58, "hydrostatic_bulk_modulus_GPa": 137, "bulk_modulus_bounds_GPa": [137, 153], "shear_modulus_bounds_GPa": [48.3, 58.2], "universal_anisotropy_index": 1.1, "bulk_over_shear_modulus": 2.72, "young_moduli_along_x_y_z_GPa": [178, 123, 109], "linear_compressibilities_along_x_y_z_per_TPa": [0.95, 1.82, 4.51], "longitudinal_sound_speed_km_per_s": 6.22, "transverse_sound_speed_km_per_s": 3.09, "mean_sound_speed_km_per_s": 3.47, "debye_temperature_K": 459, "minimum_lattice_thermal_conductivity_W_per_m_K": 1.4}, "measured": ["Measured on InVO4 (Cmcm): bulk modulus 69 GPa (powder, synchrotron X-ray diffraction in a diamond-anvil cell).", "Measured on InVO4 (phase not stated): density 4.61 g/cm³ (crystalline phase)."], "ground_state": {"method": "r²SCAN", "program": "dft", "energy_above_hull_meV_per_atom": 60, "magnetic_order": "none"}, "notes_on_the_results": {"notes": ["The remaining notes are on the crystal's structure and ground state.", "The crystal lies 60 meV per atom above another structure of this formula, a measured one (COD 2106117) in space group Cmcm."]}, "run_times": {"this_property": ["r²SCAN relaxation in a fixed cell for the elastic constants, 7 runs (12 atoms, 150 k-points): from 10 s (3 steps) to 17 s (6 steps) on 16 vCPUs, summing to 97 s."]}}